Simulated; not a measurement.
{"formula": "AgMgF3", "space_group": "R-3c", "property": "surface energy and band edges", "of": {"face": "(0 1 -1 2)", "terminations": ["F, with Mg at 0.23 Å beneath it as cut", "AgF, with F at 1.72 Å beneath it as cut"]}, "method": {"name": "r²SCAN on a slab, with HSE06 for the band edges that are marked so", "program": "dft", "known_error": "In our tests on ten faces, ionisation energies were on average 0.4 eV off in HSE06 and 0.8 in r²SCAN, and up to 1.1 and 1.7 too low (MgO), and seven faces' affinities 0.3 and 0.4 eV off on average, and up to 0.9 and 1.2; the surface energy is untested."}, "notes": ["The band edges are the crystal's own, and leave out the face's states in the gap, which either side may hold.", "The cut breaks 19.7 Ag–F (2.43 to 2.78 Å) and 6.6 Mg–F (1.98 Å) bonds per nm², for the two new faces together.", "The slab's two sides differ, so its energy and stress are their means, and any pair of numbers is in the order of the terminations.", "The slab is bare and stoichiometric. A learned potential (PET-OMat) chose its cut and starting positions, from which r²SCAN relaxed it, with its middle held. A reconstruction may have been missed.", "The remaining notes are on the crystal's structure and ground state.", "r²SCAN puts Cu's and Ag's filled d levels too high, so such a compound's gap is typically 1 to 2 eV too narrow, and can close."], "caution": "The crystal's structure or ground state is in some doubt; see the notes after the results.", "values": {"mean_surface_energy_J_per_m2": 0.64, "ionisation_energy_eV": [6.36, 6.55], "electron_affinity_eV": [3.6, 3.78], "ionisation_energy_hse06_eV": [7.5, 7.53], "electron_affinity_hse06_eV": [3.23, 3.25], "filled_surface_states_above_valence_top_eV": 0.21, "mean_tensile_surface_stress_averaged_over_directions_N_per_m": 1.1, "outer_atoms_move_out_from_slab_middle_A": [{"F": 0.03}, {"F": -0.02, "Ag": -0.13}]}, "structure": {"cell": {"a": 5.527, "c": 13.507}, "sites": [["Ag", "6a", 0, 0, 0.25], ["Mg", "6b", 0, 0, 0], ["F", "18e", 0.4398, 0, 0.25]], "relaxed_in": "r²SCAN", "starting_structure": "a calculated one from the Materials Project", "slab": {"atoms": 50, "thickness_A": 19.5, "surface_cell": {"a": 5.53, "b": 5.52, "gamma": 90.0}}}, "ground_state": {"method": "r²SCAN", "program": "dft", "energy_above_hull_meV_per_atom": 0, "magnetic_order": "none"}, "notes_on_the_results": {"notes": ["The remaining notes are on the crystal's structure and ground state.", "Learned potentials relaxed some other structures of this formula and put them higher, and DFT didn't calculate them, so one may still be lower."]}, "run_times": {"this_property": ["The learned potential PET-OMat, first guess at the structure, which DFT may not use (10 atoms): 6 s on 4 vCPUs (AMD EPYC).", "The learned potential PET-OMat, screening and relaxations of candidate slabs, 3 runs (at most 128 atoms): from 83 s (1 face) to 6.8 min (13 faces) on 16 vCPUs (AMD EPYC), summing to 10 min.", "r²SCAN relaxation in a fixed cell, 2 runs (40 atoms, 9 k-points, cell with vacuum): 12 s (5 steps) and 17 s (6 steps) on 16 vCPUs (AMD EPYC).", "r²SCAN relaxation in a fixed cell (30 atoms, 9 k-points, cell with vacuum, 5 steps): 35 s on 4 vCPUs (Intel Xeon 6975P-C).", "r²SCAN single point, 6 runs: from 7 s (10 atoms, 108 k-points) to 25 s (40 atoms, 12 k-points, cell with vacuum) on 4 vCPUs, summing to 97 s.", "r²SCAN relaxation in a fixed cell, 3 runs (9 k-points, cell with vacuum): from 15 s (50 atoms, 5 steps) to 31 s (60 atoms, 5 steps) on 16 vCPUs (AMD EPYC), summing to 70 s.", "r²SCAN single point, 4 runs (cell with vacuum): from 20 s (60 atoms, 12 k-points) to 25 s (50 atoms, 16 k-points) on 16 vCPUs (AMD EPYC), summing to 87 s.", "r²SCAN single point, 3 runs (cell with vacuum): from 20 s (30 atoms, 9 k-points) to 24 s (40 atoms, 6 k-points) on 4 vCPUs (AMD EPYC), summing to 64 s.", "r²SCAN single point with band energies, 3 runs (cell with vacuum): from 35 s (60 atoms, 12 k-points, bands at 22 k-points) to 46 s (50 atoms, 16 k-points, bands at 28 k-points) on 16 vCPUs (AMD EPYC), summing to 2.1 min.", "r²SCAN single point with band energies (10 atoms, 4×4×4 k-mesh, bands at 1 k-point): 7 s on 4 vCPUs (AMD EPYC).", "HSE06 single point with band energies (10 atoms, 4×4×4 k-mesh, bands at 1 k-point): 11 s on 16 vCPUs (Intel Xeon).", "HSE06 single point, 3 runs (cell with vacuum): from 40 s (30 atoms, 9 k-points) to 62 s (40 atoms, 6 k-points) on 16 vCPUs (AMD EPYC), summing to 2.4 min.", "Together these used 5.0 vCPU-hours.", "These runs were for 3 cuts of its faces together."]}}